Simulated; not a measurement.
{"formula": "Na2AgNpSe4", "space_group": "P2/m", "property": "relaxed structure and formation energy", "method": {"name": "r²SCAN", "program": "dft", "known_error": "On compounds of Pa to Cm in our tests, with or without rVV10, it missed over 50 measured formation enthalpies by 0.07 to 0.08 eV per atom and 147 volumes by 2.2% on average. Its competing phases and elements may have used any of our builds."}, "notes": ["A learned potential took the relaxation's first steps, and DFT finished it. No distortion of lower symmetry was looked for, except any that an order of spins or orbitals brings, so the crystal may be unstable against one.", "In our tests the cohesive energies of 22 transition metals missed by 0.4 eV per atom on average, and a compound carries its elements' errors in proportion.", "In our tests the cohesive energies of Th to Cm missed by up to 1 eV per atom.", "The states at the Fermi level are averaged over about 0.1 eV.", "A label such as Na1 counts that element's sites, in the structure's order.", "The formation energy is relative to bcc Na, fcc Ag, α-Np and trigonal Se.", "Our list of phases has no other structure of this formula, so none was compared.", "A partly filled 5f shell has several states in r²SCAN, and a calculation can end in one that is up to 0.1 eV per atom above the lowest, with another gap and another ranking of the magnetic orders.", "The moments on neptunium are the spins alone, without the orbital moment, which opposes the spin and is usually as large or larger. The real moments on neptunium, and their order, may be quite different, or they may vanish.", "Neptunium has no stable isotope, so this crystal is radioactive.", "r²SCAN puts the filled 5f levels of neptunium too high and the empty ones too low, which can close a gap, and then makes its magnetic order unreliable.", "r²SCAN can give a metal moments that are too large, or that the real one lacks, and can choose the wrong order."], "caution": "Some of these results are doubtful; see the notes after them.", "structure": {"cell": {"a": 6.739, "b": 4.164, "c": 7.389, "beta": 108.09}, "sites": [["Na", "1a", 0, 0, 0], ["Na", "1e", 0.5, 0.5, 0], ["Ag", "1f", 0, 0.5, 0.5], ["Np", "1g", 0.5, 0, 0.5], ["Se", "2m", 0.2483, 0, 0.731], ["Se", "2n", 0.2528, 0.5, 0.2719]], "relaxed_in": "r²SCAN", "before_relaxation": {"source": "a calculated one from the Alexandria database", "space_group": "P2/m", "cell": {"a": 6.733, "b": 4.184, "c": 7.434, "beta": 108.19}, "sites": [["Na", "1a", 0, 0, 0], ["Na", "1e", 0.5, 0.5, 0], ["Ag", "1f", 0, 0.5, 0.5], ["Np", "1g", 0.5, 0, 0.5], ["Se", "2m", 0.2573, 0, 0.7305], ["Se", "2n", 0.2612, 0.5, 0.2753]]}}, "values": {"formation_energy_eV_per_atom": -1.156, "energy_above_hull_meV_per_atom": 74, "cohesive_energy_eV_per_atom": 3.59, "band_gap_eV": 0.0, "states_at_fermi_level_per_eV_per_atom": 0.35, "unenhanced_sommerfeld_coefficient_mJ_per_K2_per_mol_of_atoms": 0.83, "density_g_per_cm3": 5.95, "volume_Å3_per_atom": 24.64, "magnetic_order": "ferromagnetic", "kind_of_order_is_decided_in_this_method": false, "net_moment_μB_per_formula_unit": 2.06, "formation_energy_with_spin_orbit_eV_per_atom": -1.152, "band_gap_with_spin_orbit_eV": 0.0, "states_at_fermi_level_with_spin_orbit_per_eV_per_atom": 0.36, "dimensions_of_bonding": 3, "is_polar": false, "nearest_neighbours_Å": {"Ag–Se": 2.74, "Np–Se": 2.75, "Na–Se": 2.97}, "neighbours": {"Na1": "6 Se (2 at 2.97 and 4 at 3.02 Å) [NaSe₆ octahedron, angles 83 to 97°]", "Na2": "6 Se (2 at 2.98 and 4 at 3.01 Å) [NaSe₆ octahedron, angles 83 to 97°]", "Ag": "6 Se (2 at 2.74 and 4 at 2.88 Å) [AgSe₆ octahedron]", "Np": "6 Se (2 at 2.75 and 4 at 2.86 Å) [NpSe₆ octahedron, angles 87 to 93°]", "Se1": "1 Np at 2.75 Å, 2 Ag at 2.88 Å and 3 Na (1 at 2.97 and 2 at 3.01 Å)", "Se2": "1 Ag at 2.74 Å, 2 Np at 2.86 Å and 3 Na (1 at 2.98 and 2 at 3.02 Å)"}, "shortest_distances_of_other_pairs_Å": {"Na–Na": 3.96, "Ag–Np": 3.96}, "lowest_mixture_of_other_formulas": [{"formula": "Na2NpSe3", "space_group": "C2/m", "share_of_atoms": 0.75, "formation_energy_eV_per_atom": -1.603, "structure_is_from": "Alexandria"}, {"formula": "AgSe2", "space_group": "Pnnm", "share_of_atoms": 0.125, "formation_energy_eV_per_atom": -0.088, "structure_is_by_analogy": true}, {"formula": "Ag2Se", "space_group": "P2_12_12_1", "share_of_atoms": 0.125, "formation_energy_eV_per_atom": -0.132, "structure_is_from": "the Materials Project"}], "energy_above_that_mixture_meV_per_atom": 74}, "notes_on_the_results": {"notes": ["The values with spin–orbit coupling rest on a further run, with no atom moved and the spins started along c. All the others leave it out. With Pa to Cm we haven't tested the coupling's effect on the formation energy against measurement, and it can differ much between functionals and between programs. The coupling's change in the states at the Fermi level is only rough, above all near a band's edge, since its tetrahedra aren't corrected for the bands' curvature.", "The hull is built from a list of measured and predicted phases of these elements, in the same method. Most of those were relaxed by a learned potential and then loosely by DFT, which in a few left the potential's cell as it was. Where a further search of such a phase's structure and magnetic order ended lower and lowers the hull, that result counts.", "Through its 6 Se, Na1 shares edges with 6 Na, 4 Ag and 2 Np, and corners with 6 Np. Through its 6 Se, Na2 shares edges with 6 Na, 2 Ag and 4 Np, and corners with 6 Ag. Through its 6 Se, Ag shares edges with 6 Na, 2 Ag and 4 Np, and corners with 6 Na. Through its 6 Se, Np shares edges with 6 Na, 4 Ag and 2 Np, and corners with 6 Na.", "The magnetic order is undecided, since the states that were compared may fill their orbitals differently."]}, "run_times": {"relaxation_and_ground_state": ["The learned potential PET-OMat, first guess at the structure, which DFT may not use (8 atoms): 6 s on 4 vCPUs (AMD EPYC).", "r²SCAN single point, 3 runs (8 atoms, spin-polarised): from 64 s (50 k-points) to 5.2 min (180 k-points, light settings) on 4 vCPUs (Intel Xeon), summing to 7.7 min.", "r²SCAN single point, 16 runs (spin-polarised): from 25 s (8 atoms, 192 k-points, light settings) to 5.2 min (16 atoms, 240 k-points) on 16 vCPUs, summing to 34 min.", "r²SCAN relaxation, 3 runs (spin-polarised, 7 steps): from 86 s (8 atoms, 200 k-points) to 7.5 min (16 atoms, 105 k-points) on 16 vCPUs, summing to 11 min.", "r²SCAN single point with band energies, 3 runs (8 atoms, 480 k-points, spin-polarised): from 2.4 min (bands at 22 k-points) to 6.5 min (bands at 333 k-points) on 16 vCPUs, summing to 11 min.", "r²SCAN single point with density of states (8 atoms, 96 k-points, 768-point k-mesh for the density of states, spin-polarised): 54 s on 16 vCPUs (AMD EPYC).", "r²SCAN+SOC single point with density of states (8 atoms, 96 k-points, 768-point k-mesh for the density of states): 9.6 min on 16 vCPUs (Intel Xeon).", "Together these used 18 vCPU-hours."]}}